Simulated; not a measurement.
{"series": "Loss of PH3 from Cu(PH3)Z as a neutral molecule, in the gas", "what_changes": "the ligand Z, which stays", "about": "These values are gathered from the members' own records, and the series may have further members that aren't given here. A pair of members is compared in the methods that have both. The methods disagree on it if two put it in opposite orders, each by more than any stated margin, and it's otherwise too close to tell if one is within that margin. Signs are counted likewise. A percentage is null where the mean size is within the margin. Agreement between methods doesn't show that they're right.", "quantities": [{"quantity": "the reaction's enthalpy at 298 K, in kJ/mol", "methods_and_checks": ["Single points, in Gaussian bases, on PBE0-D3(BJ) structures, with shared vibrational and spin–orbit terms. CCSD(T) is in a triple-zeta basis, with MP2's correction to quadruple zeta. A member may never have been made. The check that follows covers only the members that are marked as within it. On 25 measured binding enthalpies of neutral ligands (mostly CO on transition metals, and amines and ethers on group 13), ωB97M-V is off by a mean of 13 kJ/mol (12%), and misses the marks that were set beforehand."], "members": [{"member": "CuCp(PH3) (Z = Cp)", "note": "It's within the check.", "ωB97M-V": 162.7, "PBE0-D3(BJ)": 179.7, "r²SCAN-D4": 213.2, "ωB97M(2)": 199.3, "CCSD(T)": 184.1}, {"member": "CuCl(PH3) (Z = Cl)", "note": "It's within the check.", "ωB97M-V": 159.0, "PBE0-D3(BJ)": 171.7, "r²SCAN-D4": 198.8, "ωB97M(2)": 189.9, "CCSD(T)": 178.1}, {"member": "Cu(acac)(PH3) (Z = acac, acetylacetonato)", "note": "It's within the check.", "ωB97M-V": 126.6, "PBE0-D3(BJ)": 138.7, "r²SCAN-D4": 161.8, "ωB97M(2)": 147.5, "CCSD(T)": 131.6}, {"member": "Cu(hfac)(PH3) (Z = hfac, hexafluoroacetylacetonato)", "note": "It's within the check.", "ωB97M-V": 140.1, "PBE0-D3(BJ)": 151.6, "r²SCAN-D4": 174.7, "ωB97M(2)": 161.4, "CCSD(T)": 145.5}, {"member": "Cu(nacnac)(PH3) (Z = nacnac, N,N'-dimethyl-2,4-pentanediiminato)", "note": "It's within the check.", "ωB97M-V": 101.0, "PBE0-D3(BJ)": 111.5, "r²SCAN-D4": 129.1, "ωB97M(2)": 119.1, "CCSD(T)": 99.8}], "agreement": {"margin": 4.0, "all methods": {"on_each_member's_sign": {"agree": 5, "disagree": 0}, "on_each_pair's_order": {"agree": 9, "disagree": 0, "too_close_to_tell": 1}}, "PBE0-D3(BJ) against ωB97M-V": {"on_each_member's_sign": {"agree": 5, "disagree": 0}, "on_each_pair's_order": {"agree": 9, "disagree": 0, "too_close_to_tell": 1}, "mean_difference": 12.8, "mean_absolute_difference_as_percent_of_the_mean_size": 9.3, "mean_absolute_difference_in_changes_between_members_as_percent_of_their_mean_size": 9.1}, "r²SCAN-D4 against ωB97M-V": {"on_each_member's_sign": {"agree": 5, "disagree": 0}, "on_each_pair's_order": {"agree": 9, "disagree": 0, "too_close_to_tell": 1}, "mean_difference": 37.6, "mean_absolute_difference_as_percent_of_the_mean_size": 27.3, "mean_absolute_difference_in_changes_between_members_as_percent_of_their_mean_size": 32.1}, "ωB97M(2) against ωB97M-V": {"on_each_member's_sign": {"agree": 5, "disagree": 0}, "on_each_pair's_order": {"agree": 9, "disagree": 0, "too_close_to_tell": 1}, "mean_difference": 25.6, "mean_absolute_difference_as_percent_of_the_mean_size": 18.5, "mean_absolute_difference_in_changes_between_members_as_percent_of_their_mean_size": 30.2}, "CCSD(T) against ωB97M-V": {"on_each_member's_sign": {"agree": 5, "disagree": 0}, "on_each_pair's_order": {"agree": 9, "disagree": 0, "too_close_to_tell": 1}, "mean_difference": 9.94, "mean_absolute_difference_as_percent_of_the_mean_size": 7.6, "mean_absolute_difference_in_changes_between_members_as_percent_of_their_mean_size": 38.1}}}, {"quantity": "the length of the bond that breaks, in Å", "methods_and_checks": ["Relaxed in PBE0-D3(BJ), in the DFT code. On 33 measured gas-phase bond lengths, PBE0-D3(BJ) is off by a mean of 0.009 Å (0.5%), and passes the marks that were set beforehand."], "members": [{"member": "CuCp(PH3) (Z = Cp)", "PBE0-D3(BJ)": 2.096}, {"member": "CuCl(PH3) (Z = Cl)", "PBE0-D3(BJ)": 2.129}, {"member": "Cu(acac)(PH3) (Z = acac, acetylacetonato)", "PBE0-D3(BJ)": 2.109}, {"member": "Cu(hfac)(PH3) (Z = hfac, hexafluoroacetylacetonato)", "PBE0-D3(BJ)": 2.119}, {"member": "Cu(nacnac)(PH3) (Z = nacnac, N,N'-dimethyl-2,4-pentanediiminato)", "PBE0-D3(BJ)": 2.121}]}]}